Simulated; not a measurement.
{"formula": "Ba2PtAg3", "space_group": "Fmmm", "property": "Bader charges", "method": {"name": "r²SCAN, with Bader's analysis of the density", "program": "our DFT code", "known_error": "In our tests on over 100 crystals, our DFT code's and VASP's mean charges of an element differed by 0.01 e in the median, and by about 0.3 e at most, in perchlorates, where our DFT code's match a calculation with all the electrons."}, "notes": ["A Bader charge is not an oxidation state: in a salt it's usually smaller, and in an alloy it also counts how the atoms share the space.", "Our own script averages the atoms' charges, and gives any maximum of the density on a bond between two like atoms of a non-metal or metalloid to those atoms.", "Electrons between the atoms, as in an electride, count as an atom's unless the density has a maximum there.", "The values leave out spin–orbit coupling."], "values": {"mean_charges_e": {"Ba": 1.31, "Pt": -1.15, "Ag": -0.49}, "mean_basin_volumes_Å3": {"Ba": 27.6, "Pt": 32.5, "Ag": 27.5}}, "structure": {"cell": {"a": 8.716, "b": 9.546, "c": 16.375}, "sites": [["Ba", "8f", 0.25, 0.25, 0.25], ["Ba", "8g", 0.2421, 0, 0], ["Pt", "8i", 0, 0, 0.1641], ["Ag", "8i", 0, 0, 0.3309], ["Ag", "16m", 0, 0.2494, 0.4158]], "relaxed_in": "r²SCAN", "starting_structure": "a calculated one from the Alexandria database"}, "ground_state": {"method": "r²SCAN", "program": "our DFT code", "energy_above_hull_meV_per_atom": 32, "magnetic_order": "none"}, "run_times": {"this_property": ["Our DFT code, r²SCAN single point with Bader charges (12 atoms, 252 k-points): 18 s on 16 vCPUs (AMD EPYC)."]}}